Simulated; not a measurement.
{"formula": "Cu2ZnSnS4", "space_group": "P-42m", "property": "band gap", "method": {"name": "HSE06, without phonons or spin–orbit coupling, but for the values that name the coupling", "program": "dft", "known_error": "In our tests on 80 compounds of Cu or Ag, HSE06 missed the measured gap by 0.35 eV on average, and was usually too narrow."}, "notes": ["The change that spin–orbit coupling makes to the gap is from HSE06 made self-consistent with it."], "values": {"band_gap_eV": 0.98, "gap_type": "indirect", "valence_top_at": "Γ", "conduction_bottom_at": "A", "least_direct_gap_eV": 1.05, "least_direct_gap_at": "Γ", "band_gap_with_spin_orbit_eV": 0.98, "least_direct_gap_with_spin_orbit_eV": 1.04}, "structure": {"cell": {"a": 5.405, "c": 5.426}, "sites": [["Cu", "2e", 0.5, 0, 0], ["Zn", "1b", 0.5, 0.5, 0.5], ["Sn", "1c", 0, 0, 0.5], ["S", "4n", 0.2578, 0.2578, 0.2345]], "relaxed_in": "r²SCAN", "starting_structure": "a calculated one from the Open Quantum Materials Database"}, "ground_state": {"method": "r²SCAN", "program": "dft", "energy_above_hull_meV_per_atom": 6, "band_gap_eV": 0.19, "band_gap_with_spin_orbit_eV": 0.18, "magnetic_order": "none"}, "notes_on_the_results": {"notes": ["The coupling changes the ground state's gap, and its direct gaps on average, by so little that the bands are taken not to be inverted by it."]}, "run_times": {"this_property": ["HSE06 single point with band energies (8 atoms, 5×5×5 k-mesh, bands at 2 k-points): 29 s on 16 vCPUs (AMD EPYC).", "HSE06 single point (8 atoms, 5×5×5 k-mesh): 31 s on 16 vCPUs (AMD EPYC).", "HSE06+SOC single point with band energies (8 atoms, 5×5×5 k-mesh, bands at 1 k-point): 2.8 min on 16 vCPUs (AMD EPYC).", "Together these used 60 vCPU-minutes."]}}